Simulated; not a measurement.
{"formula": "Na2BeB2O5", "space_group": "C2/c", "property": "point defect", "of": {"defect": "interstitial Be"}, "method": {"name": "HSE06 supercell at one k-point, with the atoms held where r²SCAN left them after a search in PBEsol, and corrected for its size", "program": "VASP 6.6.1, with our DFT code for the band gap and the permittivities, and pydefect 0.10.1 for the correction"}, "notes": ["Charges from +2 to −2 were calculated, in a supercell of 80 atoms whose images lie 9.7 Å apart. There, at one mean-value k-point, away from Γ, VASP relaxed eleven defect structures with PBEsol, and then, with r²SCAN, the best at each charge that the defect held. A relaxation stops, often at its first step in the second functional, once it is predicted to gain under 4 meV more in the first or 8 meV in the second, and that gain is counted. One that runs out of steps may have up to 50 meV left. The size correction (after Kumagai and Oba) uses a static permittivity of 4.6 to 6.1 by axis.", "Each charge's spin was chosen at a k-point that splits degenerate levels, and in PBEsol unless another came close there, so a higher one may be the true one. Only its likeliest places were calculated, so a lower one may have been missed. Only the nearest neighbours are listed, so longer bonds may be left out.", "The remaining notes are on the crystal's structure and ground state.", "The gap in r²SCAN is typically 20 to 30% too narrow, by our tests."], "caution": "Some of these results are doubtful; see the notes after them.", "structure": {"cell": {"a": 5.782, "b": 8.143, "c": 8.868, "beta": 100.28}, "sites": [["Na", "8f", 0.0148, 0.1948, 0.0749], ["Be", "4e", 0, 0.7904, 0.25], ["B", "8f", 0.1652, 0.4928, 0.6768], ["O", "4e", 0, 0.4267, 0.25], ["O", "8f", 0.1559, 0.3277, 0.6588], ["O", "8f", 0.1697, 0.0888, 0.8722]], "relaxed_in": "r²SCAN", "starting_structure": "a measured one from the Crystallography Open Database"}, "values": {"host_band_gap_eV": 6.76, "stable_charges": [2, 0, -1], "transition_levels": [{"charges": "+2/0", "above_valence_band_eV": 4.58, "below_conduction_band_eV": 2.18}, {"charges": "0/-1", "above_valence_band_eV": 6.53, "below_conduction_band_eV": 0.23}]}, "ground_state": {"method": "r²SCAN", "program": "our DFT code", "energy_above_hull_meV_per_atom": 0, "magnetic_order": "none"}, "notes_on_the_results": {"notes": ["VASP then ran HSE06 on five of the defect's structures and on the perfect cell, with the atoms held. Those are the states that were stable in r²SCAN or might become so, and the hybrid hasn't tested any other charge. The valence-band top is the perfect cell's highest level, moved by r²SCAN's step from its k-point to the true top, and the gap of 6.8 eV is HSE06's by our DFT code.", "As the Fermi level rises through the gap, the defect's charge goes from +2 to 0, then −1. (+2/0) lies 4.58 eV above the valence-band top and 2.18 eV below the conduction-band bottom. It takes more than one electron at once (negative U), and there the charge +1 lies 0.79 eV higher. (0/−1) lies 6.53 eV above the valence-band top and 0.23 eV below the conduction-band bottom.", "Counting from the valence-band top, the study from r²SCAN's energies, in the same gap, has (+2/0) at 4.52 eV; (0/−1) at 6.53 eV.", "At a charge of +2, it has 3 O at 1.55 to 1.58 Å, and one Na atom has moved 1.1 Å away from it. At a charge of 0, it has 2 O at 1.46 to 1.63 Å, and one O atom has moved 1.6 Å off its site. At a charge of −1, with one unpaired electron and 35% of the atoms' spin on one Be, it has 2 O at 1.56 to 1.70 Å and 1 B at 1.78 Å, and one O atom has moved 1.9 Å off its site.", "At a charge of −1 the defect has more electrons than its kind usually holds. The extra electrons may be trapped on the host's atoms beside it, and no run shows whether they would be lower if trapped far away.", "In the study in r²SCAN, the last electron at a charge of −1 is bound hardly more deeply, if at all, than one that traps itself in the perfect crystal, which gains 0.39 eV with its self-interaction avoided. So it may belong or pass to the host, and that charge may not be stable. HSE06 often makes so wide a gap too narrow, by a few tenths of an eV or, in the widest, by over 2 eV, so levels may lie further from one edge or both than is given, and one just inside the true gap may be missed."], "on_the_method": {"known_error": "This sort of defect wasn't checked systematically, but donors' levels deeper than 0.1 eV were 0.3 eV from measured ones on average, and anion vacancies' 0.5 eV."}}, "run_times": {"this_property": ["Our DFT code, r²SCAN single point (20 atoms, 42 k-points): 16 s on 4 vCPUs (Intel Xeon).", "Our DFT code, HSE06 single point with band energies (20 atoms, 30 k-points, bands at 2 k-points): 78 s on 16 vCPUs (Intel Xeon).", "Our DFT code, r²SCAN single point with band energies (20 atoms, 108 k-points, bands at 4 k-points): 22 s on 4 vCPUs (Intel Xeon).", "Our DFT code, r²SCAN DFPT Γ-point phonons, permittivity and Born charges with their ground state (20 atoms, 42 k-points, further k-points of its own for the field's response): 41 s on 16 vCPUs (Intel Xeon).", "pydefect, finite-size charge corrections, 17 runs: 1 to 3 s each on 4 vCPUs, summing to 36 s.", "Its runs, timed or not, include those on the perfect crystal, and the semilocal search for the defect's structures."]}}